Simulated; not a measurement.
{"formula": "La4Ti9Si4O30", "space_group": "C2/m", "property": "magnetic ground state among collinear orders", "method": {"name": "r²SCAN+U (U = 1.4 eV on Ti)", "program": "dft", "known_error": "On oxides and halides with a U in our tests, it told rightly whether a magnet has a net moment or is an antiferromagnet in 158 of 184, missed measured ordered moments by 0.3 μB on average, and gave an order to 10 of 11 that really have none. Its competing phases and elements may have used one too. Put on one zero, their energies agreed within 0.13 meV per atom in nine of ten, but about one magnetic run in fifty ended in another state."}, "notes": ["The moments are spins alone, and a site's is that within a sphere whose radius is about 0.4 of its atom's shortest bond.", "A label such as Ti1 counts that element's sites, in the structure's order.", "The polarisation is averaged over about 0.1 eV.", "A U can give moments to a compound with one d electron that really has none, as it does the metal SrVO₃, and VO₂, whose ions really pair."], "caution": "Some of these results are doubtful; see the notes after them.", "values": {"magnetic_order": "ferromagnetic", "kind_of_order_is_decided_in_this_method": false, "net_moment_μB_per_formula_unit": 4.0, "magnetisation_T": 0.084, "site_moments_μB": {"Ti1": 0.7, "Ti2": 0.2, "Ti3": 0.15, "Ti4": 0.35}, "spin_polarisation_at_fermi_level_percent": 100, "whole_band_gap_of_the_insulating_spin_eV": 3.64, "list_of_orders": [{"order": "spins opposed in all of the Ti2–Ti4 pairs at 3.52 Å, none at 3.87 Å and none of the Ti1–Ti2 pairs at 5.49 Å (0.2 to 0.7 μB on only 7/9 of the Ti)", "energy_meV_per_magnetic_atom": -2.7}, {"order": "spins opposed in none of the Ti2–Ti4 pairs at 3.52 Å, all at 3.87 Å and none of the Ti1–Ti2 pairs at 5.49 Å (0.2 to 0.7 μB on only 7/9 of the Ti)", "energy_meV_per_magnetic_atom": -1.9}, {"order": "spins opposed in none of the Ti2–Ti4 pairs at 3.52 Å, all at 3.87 Å and all of the Ti1–Ti2 pairs at 5.49 Å (0.2 to 0.7 μB on only 7/9 of the Ti)", "energy_meV_per_magnetic_atom": -1.8}, {"order": "parallel spins", "energy_meV_per_magnetic_atom": 0}]}, "structure": {"cell": {"a": 13.598, "b": 5.757, "c": 14.246, "beta": 95.38}, "sites": [["La", "4i", 0.2003, 0, 0.1853], ["La", "4i", 0.4833, 0, 0.1895], ["Ti", "2a", 0, 0, 0], ["Ti", "4i", 0.0967, 0, 0.3831], ["Ti", "4i", 0.3686, 0, 0.6181], ["Ti", "8j", 0.1361, 0.2652, 0.6101], ["Si", "4i", 0.1513, 0, 0.821], ["Si", "4i", 0.3511, 0, 0.9645], ["O", "4i", 0.039, 0, 0.6185], ["O", "4i", 0.0549, 0, 0.878], ["O", "4i", 0.2338, 0, 0.616], ["O", "4i", 0.2506, 0, 0.8929], ["O", "4i", 0.2599, 0, 0.3674], ["O", "4i", 0.333, 0, 0.0734], ["O", "4i", 0.4625, 0, 0.3648], ["O", "8j", 0.0901, 0.2689, 0.0677], ["O", "8j", 0.1047, 0.2512, 0.2849], ["O", "8j", 0.1213, 0.2533, 0.4744], ["O", "8j", 0.1533, 0.2378, 0.7599]], "relaxed_in": "r²SCAN+U (U = 1.4 eV on Ti)", "starting_structure": "a calculated one from the Materials Project"}, "ground_state": {"method": "r²SCAN+U", "program": "dft", "energy_above_hull_meV_per_atom": 0}, "notes_on_the_results": {"notes": ["By their coarse meshes of k-points, the list's energies can be several meV off.", "The magnetic order is undecided, since the lowest states are too close to rank with confidence. One of them has opposed spins and no net moment, and the values are for another.", "No state is clearly lower than this one, of those found from 70 collinear starts. The list's distances and energies, per magnetic atom, are from rougher runs with fewer k-points, on the structure relaxed from parallel spins. With the full k-points, and relaxed only where that promised a gain, the best other state lies 1.6 meV per magnetic atom lower. That is so slight that parallel spins are shown by convention. Most of the moment lies outside the spheres of the atoms that count as magnetic, so these energies aren't couplings between those atoms' spins. The list leaves out further states, from −1.8 up. The atoms that count as magnetic here are 1/9 of the Ti.", "The electrons with a U may settle in several states, and this is the lowest that a search found in this cell.", "The ground state's Fermi level lies about 1.3 eV above a gap of about 1.8 eV, with 4 electrons between them for every 47 atoms. It is a half-metal, with its gap in the minority spin.", "The crystal comes out as a metal with its U, which suits insulators: a U favours moments, and an order of charges or orbitals that would open a gap can be missed."]}}